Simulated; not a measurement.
{"material": "amorphous SiO₂/largely crystalline HfO₂ with an oxide layer of 50% P and 50% Tc", "family": "dipole layers between amorphous silica and largely crystalline hafnia", "design": {"dopant": "P", "codopant": "Tc", "share": 50}, "added_cations_1e14_per_cm2": {"P": 3.63, "Tc": 3.63}, "method": "Learned potentials made this structure. NEP89 quenched the two films, and PET-MAD relaxed them, and then, with every mass set to 25 u, melted the middle of the stack at 5000 K, held it at 3200 K for 4.5 ps, cooled it to 1400 K in 9 ps and then to 100 K, and relaxed it. r²SCAN at 500 eV (PAW, Γ point, dipole correction) then relaxed it for up to 12 steps, towards 0.12 eV/Å. Atoms tagged 0 stayed where the potentials put them, and those tagged 2 moved as one body. The undoped stacks' and crystalline oxides' values were calculated beforehand in the DFT code, with the same PAW files. A threshold shift is the vacuum step of a blank, which is the same stack with a layer of HfO₂, less this stack's. In trials with P alone, no chain of bonds joined the silica to the hafnia in 3 of 16 cells. The shift of such a cell is that of two separate faces with the oxide between them, and not of a bonded gate stack. In trials with Tc alone, no chain of bonds joined the silica to the hafnia in 8 of 11 cells. The shift of such a cell is that of two separate faces with the oxide between them, and not of a bonded gate stack.", "check_against_measurements": "This method missed its check: for six elements, differences between mean shifts were 0.32 V off, where 0.25 was allowed and predicting no change gives 0.44. That supports a large change's direction, and not its size. The other quantities are unchecked. No measured shift was compared for P. No measured shift was compared for Tc.", "limits": "There is no silicon channel, gate metal or fixed charge, and the layer was put at the interface by hand. The potentials have no explicit long-range electrostatics. PET-MAD's energies favour large dipoles more than r²SCAN's do, so it probably exaggerates differences between layers. The slab's free faces can set its gap. The melt's height is fixed by an assumed volume for each oxide, which the added thickness mostly repeats.", "note": "This is one small glass. Its step scatters from glass to glass by 0.6 to 1.2 V, depending on the layer, so only the mean of many is a prediction. A state's shares are as the DFT code divides it among the atoms, and another division would give other shares.", "zero_of_the_shifts": "The blank only adds HfO₂ to HfO₂, which should shift nothing, yet its vacuum step lies 0.26 ± 0.05 V from that of the stack with no layer, for an unknown cause. So the zero of these shifts is unsure by about that much, and those from the blank were mostly more negative than the measured ones.", "r2SCAN": {"vacuum_step_hafnia_less_silica_eV": -0.361, "slab_gap_eV": 2.179, "highest_filled_state_shares": {"Si": 0.0, "O": 0.95, "Hf": 0.05, "P": 0.0, "Tc": 0.0}, "lowest_empty_state_shares": {"Si": 0.0, "O": 0.51, "Hf": 0.0, "P": 0.01, "Tc": 0.48}, "threshold_shift_V": -1.012, "largest_force_left_eV_per_angstrom": 0.211, "dopants": {"P": {"effective_coordination_number": 3.94, "oxygen_bond_angstrom": 1.535, "share_of_its_oxygens_on_Si": 0.13, "share_of_its_oxygens_on_Hf": 0.6}, "Tc": {"effective_coordination_number": 3.71, "oxygen_bond_angstrom": 1.72, "share_of_its_oxygens_on_Si": 0.0, "share_of_its_oxygens_on_Hf": 0.29}}, "Si_O_Si_bridges": 47, "oxygens_on_one_Si": 2, "O_O_bonds": 0}, "structure_from_the_learned_potentials": {"cell_angstrom": [10.5, 10.5, 31.0], "elements": "Si Si Si O Si O Si O O O O Si Si Si Si O O Si O Si Si O O Si O Si O O Si O O Si O Si O Si Si O Si Si Si O O O O O O O O Si O O O O Si O O O O O O O O O O O O O O O O O O Hf Hf O O O O O O O O O Hf O O O O O O O O Hf O O O Hf O Hf O O Hf O Hf Hf Hf O O O Hf O O Hf Hf O O Hf O O Hf Hf O O O Hf Hf O O Hf Hf O Hf O O O O Hf Hf O O Hf O O O O O O O O O P O O O O O O O P O O O O O O O O O Tc Tc Tc Tc P O P", "tags": "10111100011101110101110110100110100001000111000001010100100100000101011121111211211122212221211122121122112222222211222211212111121121211212122111111111111111111111111111111111", "positions_angstrom": [[2.917, 6.913, 10.977], [4.583, 10.281, 6.013], [5.617, 6.038, 10.933], [0.791, 0.236, 11.049], [9.775, 8.618, 11.989], [8.41, 3.69, 9.946], [7.96, 3.932, 8.399], [3.571, 0.845, 5.255], [2.392, 4.998, 7.517], [2.39, 1.878, 12.494], [5.895, 6.849, 9.569], [8.419, 6.127, 11.727], [2.43, 1.911, 5.772], [3.408, 1.08, 11.444], [4.557, 3.209, 10.284], [3.032, 0.897, 9.859], [4.439, 0.126, 7.616], [1.808, 4.357, 11.539], [9.932, 1.533, 7.272], [9.427, 3.556, 11.19], [9.691, 0.651, 11.1], [4.343, 6.666, 11.698], [4.771, 2.489, 8.794], [1.736, 9.526, 11.686], [5.528, 4.439, 10.575], [3.667, 1.329, 8.418], [3.228, 6.346, 9.498], [2.744, 3.464, 5.344], [8.448, 7.494, 6.57], [9.047, 7.334, 12.594], [3.188, 10.15, 12.149], [3.612, 7.319, 6.3], [1.78, 5.956, 11.613], [7.721, 10.218, 5.832], [0.664, 5.128, 5.651], [2.115, 6.365, 8.349], [6.062, 6.389, 8.039], [9.403, 2.072, 11.825], [2.249, 4.91, 5.892], [8.604, 1.15, 8.125], [9.87, 1.815, 5.668], [3.051, 3.758, 10.67], [10.08, 8.412, 10.382], [8.762, 6.312, 10.123], [9.361, 3.34, 5.33], [0.924, 1.578, 5.203], [7.606, 2.42, 7.94], [9.434, 7.773, 7.848], [8.337, 8.736, 5.53], [9.84, 7.229, 9.31], [4.711, 6.505, 7.178], [4.764, 1.976, 11.386], [7.852, 10.403, 7.444], [8.949, 10.013, 12.001], [9.651, 4.77, 6.074], [9.295, 4.494, 7.646], [0.675, 6.375, 9.042], [6.132, 10.405, 5.486], [3.072, 6.178, 5.244], [9.003, 4.708, 12.244], [4.128, 8.732, 5.714], [7.008, 7.414, 7.264], [8.808, 6.131, 5.74], [6.715, 4.896, 8.028], [2.352, 7.602, 7.31], [0.704, 8.848, 12.736], [8.712, 0.802, 5.088], [2.305, 8.369, 10.712], [2.51, 1.845, 7.399], [9.06, 0.774, 9.62], [6.843, 6.206, 11.934], [0.491, 3.797, 10.823], [8.645, 1.706, 25.838], [3.318, 6.811, 21.781], [8.32, 0.022, 21.731], [4.746, 7.011, 20.384], [9.599, 0.013, 20.193], [8.615, 3.457, 23.884], [0.519, 8.534, 18.238], [7.413, 1.924, 21.575], [0.96, 8.692, 25.912], [4.26, 8.726, 22.22], [7.191, 6.642, 19.646], [2.165, 5.026, 21.661], [4.769, 5.194, 24.368], [8.648, 8.698, 25.848], [8.612, 10.446, 23.892], [9.702, 6.945, 20.21], [5.889, 3.448, 24.072], [3.399, 1.699, 25.85], [8.618, 6.956, 23.882], [7.173, 8.656, 21.637], [0.645, 6.951, 24.083], [3.53, 3.313, 21.722], [7.299, 5.29, 21.923], [9.851, 5.317, 22.223], [3.4, 8.69, 25.838], [7.359, 6.948, 25.464], [4.51, 1.603, 22.356], [10.025, 5.202, 24.369], [5.28, 3.244, 20.694], [6.923, 5.627, 17.021], [7.353, 3.452, 25.464], [3.366, 6.928, 23.89], [8.388, 6.99, 21.762], [3.229, 0.121, 21.823], [10.025, 8.697, 24.381], [3.359, 10.451, 23.893], [3.36, 3.439, 23.884], [3.398, 5.185, 25.844], [10.025, 1.7, 24.376], [0.958, 1.7, 25.906], [0.955, 5.2, 25.902], [7.356, 10.45, 25.472], [5.536, 8.925, 20.326], [7.472, 3.817, 19.899], [0.637, 3.45, 24.086], [2.11, 10.446, 25.482], [6.209, 8.695, 25.896], [0.638, 10.447, 24.098], [0.573, 1.572, 20.468], [5.826, 5.127, 20.42], [6.204, 5.199, 25.893], [5.449, 1.898, 18.616], [8.645, 5.206, 25.835], [0.636, 5.409, 20.426], [8.62, 3.597, 21.698], [1.841, 7.62, 16.204], [4.22, 10.328, 20.193], [2.108, 6.942, 25.475], [0.25, 8.755, 20.267], [1.666, 7.372, 20.819], [4.768, 1.699, 24.374], [9.726, 8.722, 22.182], [6.206, 1.705, 25.897], [9.773, 1.657, 22.228], [2.771, 3.145, 19.79], [4.776, 8.694, 24.371], [2.184, 1.467, 16.995], [5.884, 10.449, 24.088], [2.042, 1.872, 21.821], [2.109, 3.446, 25.473], [5.891, 6.944, 24.073], [4.6, 5.182, 22.201], [6.615, 1.691, 13.814], [1.432, 10.098, 16.474], [1.829, 2.177, 14.97], [1.877, 4.055, 13.202], [10.263, 3.513, 20.411], [4.295, 8.812, 16.0], [2.911, 3.358, 17.336], [4.22, 9.434, 17.395], [8.048, 1.826, 18.589], [8.452, 7.832, 17.371], [1.834, 5.17, 18.774], [6.566, 4.408, 14.006], [5.306, 7.1, 14.396], [5.419, 9.037, 18.218], [1.053, 1.461, 18.513], [3.01, 4.168, 18.645], [2.8, 7.528, 13.65], [3.472, 5.638, 15.573], [6.832, 0.141, 20.185], [3.999, 3.001, 14.054], [3.934, 0.432, 17.199], [4.352, 4.868, 18.816], [2.925, 8.845, 18.088], [6.015, 2.877, 16.188], [1.529, 10.149, 20.852], [8.056, 6.345, 18.035], [5.844, 2.997, 14.533], [6.752, 1.971, 19.64], [3.747, 7.199, 15.004], [1.57, 8.733, 17.157], [9.428, 5.342, 18.097], [2.508, 2.756, 13.767]]}, "structure_after_r2SCAN": {"cell_angstrom": [10.5, 10.5, 31.0], "elements": "Si Si Si O Si O Si O O O O Si Si Si Si O O Si O Si Si O O Si O Si O O Si O O Si O Si O Si Si O Si Si Si O O O O O O O O Si O O O O Si O O O O O O O O O O O O O O O O O O Hf Hf O O O O O O O O O Hf O O O O O O O O Hf O O O Hf O Hf O O Hf O Hf Hf Hf O O O Hf O O Hf Hf O O Hf O O Hf Hf O O O Hf Hf O O Hf Hf O Hf O O O O Hf Hf O O Hf O O O O O O O O O P O O O O O O O P O O O O O O O O O Tc Tc Tc Tc P O P", "tags": "10111100011101110101110110100110100001000111000001010100100100000101011121111211211122212221211122121122112222222211222211212111121121211212122111111111111111111111111111111111", "positions_angstrom": [[2.924, 6.954, 10.972], [4.583, 10.281, 6.013], [5.623, 6.044, 10.927], [0.802, 0.257, 11.053], [9.788, 8.633, 11.985], [8.393, 3.7, 9.945], [7.96, 3.932, 8.399], [3.571, 0.845, 5.255], [2.392, 4.998, 7.517], [2.406, 1.93, 12.501], [5.894, 6.86, 9.562], [8.426, 6.141, 11.728], [2.43, 1.911, 5.772], [3.408, 1.116, 11.452], [4.553, 3.227, 10.277], [3.039, 0.91, 9.863], [4.439, 0.126, 7.616], [1.788, 4.408, 11.472], [9.932, 1.533, 7.272], [9.43, 3.576, 11.174], [9.703, 0.672, 11.097], [4.342, 6.657, 11.686], [4.771, 2.489, 8.794], [1.751, 9.554, 11.699], [5.532, 4.451, 10.56], [3.667, 1.329, 8.418], [3.23, 6.385, 9.488], [2.744, 3.464, 5.344], [8.448, 7.494, 6.57], [9.054, 7.353, 12.582], [3.189, 10.195, 12.169], [3.612, 7.319, 6.3], [1.756, 6.008, 11.556], [7.721, 10.218, 5.832], [0.664, 5.128, 5.651], [2.115, 6.365, 8.349], [6.062, 6.389, 8.039], [9.431, 2.096, 11.811], [2.249, 4.91, 5.892], [8.604, 1.15, 8.125], [9.87, 1.815, 5.668], [3.046, 3.794, 10.635], [10.107, 8.414, 10.378], [8.764, 6.323, 10.119], [9.361, 3.34, 5.33], [0.924, 1.578, 5.203], [7.606, 2.42, 7.94], [9.434, 7.773, 7.848], [8.337, 8.736, 5.53], [9.847, 7.234, 9.312], [4.711, 6.505, 7.178], [4.762, 2.008, 11.384], [7.852, 10.403, 7.444], [8.959, 10.026, 11.982], [9.651, 4.77, 6.074], [9.295, 4.494, 7.646], [0.67, 6.37, 9.021], [6.132, 10.405, 5.486], [3.072, 6.178, 5.244], [9.012, 4.722, 12.233], [4.128, 8.732, 5.714], [7.008, 7.414, 7.264], [8.808, 6.131, 5.74], [6.715, 4.896, 8.028], [2.352, 7.602, 7.31], [0.714, 8.865, 12.729], [8.712, 0.802, 5.088], [2.343, 8.422, 10.707], [2.51, 1.845, 7.399], [9.065, 0.776, 9.615], [6.85, 6.218, 11.919], [0.478, 3.834, 10.753], [8.811, 2.044, 25.731], [3.49, 7.121, 21.659], [8.478, 0.34, 21.624], [4.931, 7.325, 20.246], [9.733, 0.319, 20.08], [8.78, 3.795, 23.777], [0.717, 8.808, 18.141], [7.611, 2.262, 21.476], [1.126, 9.03, 25.804], [4.445, 9.05, 22.102], [7.348, 6.762, 19.154], [2.36, 5.341, 21.473], [4.935, 5.532, 24.261], [8.814, 9.037, 25.74], [8.778, 10.784, 23.785], [9.818, 7.312, 20.1], [6.055, 3.786, 23.964], [3.565, 2.037, 25.743], [8.784, 7.295, 23.775], [7.356, 8.921, 21.452], [0.81, 7.289, 23.975], [3.712, 3.657, 21.606], [7.486, 5.673, 21.73], [10.041, 5.661, 22.101], [3.566, 9.028, 25.731], [7.524, 7.286, 25.357], [4.684, 1.933, 22.236], [10.191, 5.541, 24.262], [5.522, 3.612, 20.625], [7.685, 5.298, 16.769], [7.519, 3.79, 25.357], [3.532, 7.266, 23.783], [8.613, 7.333, 21.713], [3.393, 0.454, 21.724], [10.191, 9.036, 24.274], [3.525, 10.789, 23.786], [3.526, 3.777, 23.777], [3.564, 5.524, 25.737], [10.191, 2.038, 24.269], [1.124, 2.039, 25.799], [1.121, 5.538, 25.795], [7.522, 10.788, 25.365], [5.668, 9.259, 20.208], [7.687, 4.129, 19.764], [0.803, 3.788, 23.978], [2.276, 10.784, 25.374], [6.375, 9.034, 25.789], [0.804, 10.786, 23.991], [0.726, 1.871, 20.421], [6.023, 5.475, 20.234], [6.37, 5.537, 25.786], [5.492, 2.132, 18.652], [8.811, 5.545, 25.728], [0.797, 5.745, 20.221], [8.796, 3.942, 21.569], [2.036, 7.869, 16.131], [4.308, 10.608, 20.056], [2.274, 7.28, 25.368], [0.413, 9.077, 20.17], [1.82, 7.674, 20.689], [4.934, 2.038, 24.267], [9.906, 9.066, 22.093], [6.372, 2.043, 25.79], [9.939, 1.956, 22.13], [3.057, 3.444, 19.657], [4.942, 9.032, 24.264], [2.361, 1.719, 16.952], [6.05, 10.787, 23.98], [2.225, 2.218, 21.704], [2.275, 3.784, 25.366], [6.056, 7.282, 23.966], [4.781, 5.527, 22.083], [6.603, 1.874, 13.995], [1.612, 10.352, 16.355], [1.835, 2.336, 14.952], [1.826, 4.122, 13.126], [10.475, 3.812, 20.364], [4.479, 9.018, 15.877], [3.092, 3.612, 17.208], [4.422, 9.705, 17.247], [8.093, 2.108, 18.455], [8.876, 7.701, 17.001], [2.125, 5.484, 18.651], [6.527, 4.598, 14.074], [5.371, 7.321, 14.276], [5.618, 9.352, 18.092], [1.258, 1.696, 18.47], [3.261, 4.45, 18.502], [2.854, 7.646, 13.572], [3.612, 5.824, 15.495], [6.931, 0.47, 20.166], [3.987, 3.18, 13.984], [4.139, 0.695, 17.004], [4.629, 5.123, 18.603], [3.127, 9.14, 17.972], [5.89, 3.161, 16.275], [1.65, 10.459, 20.853], [8.498, 6.301, 17.838], [5.79, 3.2, 14.617], [6.863, 2.302, 19.579], [3.828, 7.39, 14.928], [1.768, 9.01, 17.069], [9.96, 5.497, 18.312], [2.498, 2.87, 13.73]]}, "run_times": ["melt and quench of 2 cells with the learned potential PET-MAD, 64 runs (176 atoms): 3,109 to 8,227 s each on 4 vCPUs (AMD EPYC, Intel Xeon).", "r²SCAN relaxation, 126 runs (176 atoms): 161 to 2,006 s each on 16 vCPUs (AMD EPYC, Intel Xeon).", "HSE06 single point, 3 runs (176 atoms): 823 to 1,023 s each on 16 vCPUs (AMD EPYC)."]}